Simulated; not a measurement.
{"formula": "Hf2Ni3Zn", "space_group": "P4mm", "property": "orbital make-up of the electronic states", "method": {"name": "r²SCAN, with Löwdin's projections of the states", "program": "our DFT code", "known_error": "In our tests on 61 crystals, our DFT code and VASP agreed within 0.05 eV on a centre and 1 point on a share nine times in ten, but another choice of orbitals often changes a share by 10 to 60% of itself, and typically moves a centre by 0.1 eV, or by 0.3 for an early metal's d and 0.7 for a metal's p."}, "notes": ["Our DFT code projects the states on free atoms' orbitals, made orthogonal by Löwdin's method, and our own script averages over energy, so counts and shares are approximate.", "A shell's centre is the mean energy of the middle 80% of its filled states, over all its element's atoms, and its marks are the means around their 10% and 90% points. Its count includes its share of the bonds, so a formally empty shell has one too.", "In our tests against measurement (in arXiv:1505.05245 and arXiv:2007.11150), r²SCAN put the d states of Zn and Cd 1.6 to 3.2 eV too high.", "Energies are from the Fermi level, and states are counted down to −12 eV, or −17 for Hf 5d and Zn 3d. A shell may have gaps between its marks, so its centre is a mean and needn't be a level. Weight in a distant band can pull a mark far out, and the centre too.", "Densities of states are of both spins, and are converged to about 5%, except beside narrow peaks and in dips. Those at the Fermi level are averaged over about 0.1 eV, so beside a steep edge they take in its tail.", "The rest of the states lies in shells that aren't named, such as most elements' outer s, or in no orbital, as between the atoms. Most metals' empty p shells aren't projected on, so their neighbours' counts and shares take in part of that weight.", "These states are calculated without spin–orbit coupling, which would split Hf 5d."], "structure": {"cell": {"a": 3.26, "c": 8.183}, "sites": [["Hf", "1a", 0, 0, 0], ["Hf", "1b", 0.5, 0.5, 0.4688], ["Ni", "1a", 0, 0, 0.3155], ["Ni", "1a", 0, 0, 0.6542], ["Ni", "1b", 0.5, 0.5, 0.143], ["Zn", "1b", 0.5, 0.5, 0.8013]], "relaxed_in": "r²SCAN", "starting_structure": "a calculated one from the Open Quantum Materials Database"}, "values": {"filled_shells": {"Hf 5d": {"electrons_per_atom": 3.3, "centre_eV": -2.69, "lower_mark_eV": -5.0, "upper_mark_eV": -0.7}, "Ni 3d": {"electrons_per_atom": 8.9, "centre_eV": -2.01, "lower_mark_eV": -3.3, "upper_mark_eV": -1.0}, "Zn 3d": {"electrons_per_atom": 9.9, "centre_eV": -7.66, "lower_mark_eV": -7.8, "upper_mark_eV": -7.4}}, "states_at_the_fermi_level_per_eV_per_atom": 0.4, "mean_states_per_eV_per_atom_in_ranges_from_the_fermi_level": {"−1.5 to 0 eV": 1.2, "−0.3 to 0 eV": 0.42, "0 to 0.3 eV": 0.38, "0 to 1.5 eV": 0.44}, "shares_at_the_fermi_level_percent": {"Hf 5d": 37, "Ni 3d": 35, "the rest": 27}, "states_at_the_fermi_level_per_eV_per_atom_of_its_element": {"Hf 5d": 0.45, "Ni 3d": 0.28, "Zn 3d": 0.006}}, "ground_state": {"method": "r²SCAN", "program": "our DFT code", "energy_above_hull_meV_per_atom": 72, "magnetic_order": "none"}, "notes_on_the_results": {"notes": ["Within 1.5 eV of the Fermi level the density of states, per eV and atom and averaged over about 0.1 eV, is highest (2.73) at −1.35 eV. It stays above half of that from −2.88 to −1.02 eV, which reaches beyond those 1.5 eV. Within 1.5 eV of the Fermi level it is lowest (0.20) at +0.80 eV."]}, "run_times": {"this_property": ["Our DFT code, r²SCAN single point with density of states (6 atoms, 605 k-points, 3,200-point k-mesh for the density of states): 62 s on 4 vCPUs (AMD EPYC)."]}}